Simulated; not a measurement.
{"material": "amorphous Er₀.₆Nb₀.₄O₁.₉ on GaN", "family": "amorphous insulators on GaN and silicon carbide", "design": {"channel": "GaN", "host": "Er", "guest": "Nb", "share": 0.4, "nitrogen": 0}, "what": "one periodic stack of amorphous Er₀.₆Nb₀.₄O₁.₉ and GaN(0001), with two interfaces", "formula": "Er22Ga120Nb14H18N120O77", "method": "Quenched from the melt with the learned potential PET-MAD, and partly relaxed in r²SCAN (our DFT code) with the channel's inner planes held. The barriers use this stack's line-up, HSE06 edges for the channel, and dielectric-dependent PBE0 edges for the vibrating glass. The channel is two mirrored halves, whose backs are capped with hydrogen and face each other across a gap.", "check_against_measurements": {"summary": "Barriers for holes were compared with 18 photoemission values from three groups, mostly of simple oxides on GaN. A change of insulator within one group's values was 0.63 eV off, against 1.03 eV for predicting no change, but among the metal oxides alone it was hardly better than predicting no change. Barriers for electrons failed the same check (1.6 eV off, no better than no change), and oxynitrides, the interface's own dipole and the other properties are unchecked.", "properties": {"barrier for holes": {"bar": "missed, with an error in a change of 0.63 eV, where 0.5 was allowed and predicting no change gives 1.03", "least_change_taken_as_resolved": "0.65 eV"}}, "failed": {"barrier for electrons": "an error in a change of 1.63 eV, against a bar of 0.50 and 1.60 for predicting no change"}}, "known_limit": "Against 12 measured cases on GaN and SiC, ten of this method's conduction edges were within about 0.8 eV, as often high as low. MgO's was about 3 eV too low, and that of an oxide of Al and Ti 1.5 eV too high. So a change in the barrier for electrons between insulators was no better than predicting none. Where our DFT code holds a lanthanide's 4f shell in the core, it uses pslibrary's PAW files with an added f projector. That projector was set by agreement with VASP, so a repeat in VASP isn't wholly independent.", "caveats": ["The learned potential treated Er as Y. DFT has Er with its 4f shell in the core, so the edges leave out any 4f levels.", "By our own rule, a cell is partly crystallised if its cations' strongest Bragg peak is over half a perfect crystal's. Glassy ones have 0.15 to 0.4 of it, and some lie between.", "The hybrid's gaps of these glasses can miss those of real films by about 2 eV either way. Silica's is 9.9 eV against a measured 8.9 (Afanas'ev and Stesmans, 2000), and MgO's barriers on GaN are 2.3 eV for holes and 0.1 for electrons, against a measured 1.2 and 2.8 (Supardan and colleagues, 2019)."], "quench_ps": 13.8, "partly_crystallised": false, "strongest_bragg_peak_of_the_cations": 0.285, "barriers_ev": {"electrons": 0.991, "holes": 1.224}, "r2scan_gap_at_one_k_point_ev": 2.402, "largest_force_left_ev_angstrom": 0.081, "structure_from_learned_potential": {"lattice_angstrom": [[9.567, 5.524, 0.0], [-9.567, 5.524, 0.0], [0.0, 0.0, 45.833]], "sites_fractional": [["Ga", 0.0037, 0.5074, 0.6146], ["Ga", 0.1765, 0.8384, 0.6131], ["Ga", 0.0017, 0.0053, 0.6133], ["Ga", 0.1684, 0.337, 0.6132], ["Ga", 0.3334, 0.665, 0.6118], ["Ga", 0.3325, 0.1683, 0.612], ["Ga", 0.5013, 0.502, 0.6113], ["Ga", 0.6681, 0.8348, 0.6125], ["Ga", 0.5035, 0.0072, 0.6095], ["Ga", 0.6699, 0.3371, 0.611], ["Ga", 0.8384, 0.6699, 0.6107], ["Ga", 0.8337, 0.1704, 0.6137], ["N", 0.1692, 0.6686, 0.5981], ["N", 0.3353, 0.0049, 0.5973], ["N", 0.1661, 0.1706, 0.598], ["N", 0.3345, 0.5002, 0.5978], ["N", 0.5009, 0.8347, 0.5988], ["N", 0.5007, 0.3351, 0.5985], ["N", 0.6699, 0.6688, 0.5979], ["N", 0.8338, 0.0029, 0.599], ["N", 0.6715, 0.1715, 0.5969], ["N", 0.8376, 0.5038, 0.5981], ["N", 0.0063, 0.8391, 0.5996], ["N", 0.0015, 0.3383, 0.5998], ["Ga", 0.1665, 0.6665, 0.5558], ["Ga", 0.333, 0.0005, 0.5552], ["Ga", 0.1663, 0.1674, 0.5558], ["Ga", 0.3329, 0.4995, 0.5554], ["Ga", 0.5001, 0.833, 0.5557], ["Ga", 0.4998, 0.3332, 0.5556], ["Ga", 0.6671, 0.667, 0.5554], ["Ga", 0.8336, 0.0008, 0.5561], ["Ga", 0.6681, 0.1675, 0.555], ["Ga", 0.8345, 0.5003, 0.5555], ["Ga", 0.0016, 0.8349, 0.5561], ["Ga", 0.0002, 0.3342, 0.5566], ["N", 0.0, 0.5, 0.5415], ["N", 0.1667, 0.8333, 0.5415], ["N", 0.0, 0.0, 0.5415], ["N", 0.1667, 0.3333, 0.5415], ["N", 0.3333, 0.6667, 0.5415], ["N", 0.3333, 0.1667, 0.5415], ["N", 0.5, 0.5, 0.5415], ["N", 0.6667, 0.8333, 0.5415], ["N", 0.5, 0.0, 0.5415], ["N", 0.6667, 0.3333, 0.5415], ["N", 0.8333, 0.6667, 0.5415], ["N", 0.8333, 0.1667, 0.5415], ["Ga", 0.0, 0.5, 0.4988], ["Ga", 0.1667, 0.8333, 0.4988], ["Ga", 0.0, 0.0, 0.4988], ["Ga", 0.1667, 0.3333, 0.4988], ["Ga", 0.3333, 0.6667, 0.4988], ["Ga", 0.3333, 0.1667, 0.4988], ["Ga", 0.5, 0.5, 0.4988], ["Ga", 0.6667, 0.8333, 0.4988], ["Ga", 0.5, 0.0, 0.4988], ["Ga", 0.6667, 0.3333, 0.4988], ["Ga", 0.8333, 0.6667, 0.4988], ["Ga", 0.8333, 0.1667, 0.4988], ["N", 0.1667, 0.6667, 0.4849], ["N", 0.3333, 1.0, 0.4849], ["N", 0.1667, 0.1667, 0.4849], ["N", 0.3333, 0.5, 0.4849], ["N", 0.5, 0.8333, 0.4849], ["N", 0.5, 0.3333, 0.4849], ["N", 0.6667, 0.6667, 0.4849], ["N", 0.8333, 1.0, 0.4849], ["N", 0.6667, 0.1667, 0.4849], ["N", 0.8333, 0.5, 0.4849], ["N", 0.0, 0.8333, 0.4849], ["N", 1.0, 0.3333, 0.4849], ["Ga", 0.1667, 0.6667, 0.4422], ["Ga", 0.3333, 1.0, 0.4422], ["Ga", 0.1667, 0.1667, 0.4422], ["Ga", 0.3333, 0.5, 0.4422], ["Ga", 0.5, 0.8333, 0.4422], ["Ga", 0.5, 0.3333, 0.4422], ["Ga", 0.6667, 0.6667, 0.4422], ["Ga", 0.8333, 1.0, 0.4422], ["Ga", 0.6667, 0.1667, 0.4422], ["Ga", 0.8333, 0.5, 0.4422], ["Ga", 0.0, 0.8333, 0.4422], ["Ga", 1.0, 0.3333, 0.4422], ["N", 0.0, 0.5, 0.4282], ["N", 0.1667, 0.8333, 0.4282], ["N", 0.0, 0.0, 0.4282], ["N", 0.1667, 0.3333, 0.4282], ["N", 0.3333, 0.6667, 0.4282], ["N", 0.3333, 0.1667, 0.4282], ["N", 0.5, 0.5, 0.4282], ["N", 0.6667, 0.8333, 0.4282], ["N", 0.5, 0.0, 0.4282], ["N", 0.6667, 0.3333, 0.4282], ["N", 0.8333, 0.6667, 0.4282], ["N", 0.8333, 0.1667, 0.4282], ["Ga", 0.0, 0.5, 0.3855], ["Ga", 0.1667, 0.8333, 0.3855], ["Ga", 0.0, 0.0, 0.3855], ["Ga", 0.1667, 0.3333, 0.3855], ["Ga", 0.3333, 0.6667, 0.3855], ["Ga", 0.3333, 0.1667, 0.3855], ["Ga", 0.5, 0.5, 0.3855], ["Ga", 0.6667, 0.8333, 0.3855], ["Ga", 0.5, 0.0, 0.3855], ["Ga", 0.6667, 0.3333, 0.3855], ["Ga", 0.8333, 0.6667, 0.3855], ["Ga", 0.8333, 0.1667, 0.3855], ["N", 0.1667, 0.6667, 0.3715], ["N", 0.3333, 1.0, 0.3715], ["N", 0.1667, 0.1667, 0.3715], ["N", 0.3333, 0.5, 0.3715], ["N", 0.5, 0.8333, 0.3715], ["N", 0.5, 0.3333, 0.3715], ["N", 0.6667, 0.6667, 0.3715], ["N", 0.8333, 1.0, 0.3715], ["N", 0.6667, 0.1667, 0.3715], ["N", 0.8333, 0.5, 0.3715], ["N", 0.0, 0.8333, 0.3715], ["N", 1.0, 0.3333, 0.3715], ["H", 0.3333, 1.0, 0.3493], ["H", 0.1667, 0.1667, 0.3493], ["H", 0.3333, 0.5, 0.3493], ["H", 0.5, 0.8333, 0.3493], ["H", 0.6667, 0.6667, 0.3493], ["H", 0.6667, 0.1667, 0.3493], ["H", 0.8333, 0.5, 0.3493], ["H", 0.0, 0.8333, 0.3493], ["H", 1.0, 0.3333, 0.3493], ["Ga", 0.9931, 0.4935, 0.0006], ["Ga", 0.1621, 0.8274, 0.001], ["Ga", 0.9944, 0.9948, 0.0013], ["Ga", 0.1632, 0.3285, 0.0016], ["Ga", 0.3279, 0.6608, 0.002], ["Ga", 0.3325, 0.1626, 0.0006], ["Ga", 0.493, 0.4943, 0.9994], ["Ga", 0.6612, 0.8211, 0.9991], ["Ga", 0.5001, 0.9962, 0.9976], ["Ga", 0.6623, 0.3333, 0.9978], ["Ga", 0.8288, 0.6614, 0.9997], ["Ga", 0.8311, 0.1659, 0.9999], ["N", 0.1602, 0.6613, 0.0149], ["N", 0.332, 0.9948, 0.0127], ["N", 0.1646, 0.1609, 0.0144], ["N", 0.3289, 0.4949, 0.0148], ["N", 0.4968, 0.8295, 0.0133], ["N", 0.4952, 0.3292, 0.0138], ["N", 0.6616, 0.6579, 0.0144], ["N", 0.8274, 0.9958, 0.0133], ["N", 0.6636, 0.166, 0.0128], ["N", 0.8287, 0.4954, 0.0138], ["N", 0.9962, 0.829, 0.0141], ["N", 0.9972, 0.3296, 0.0143], ["Ga", 0.1656, 0.6657, 0.0571], ["Ga", 0.3339, 0.9994, 0.0562], ["Ga", 0.1668, 0.1659, 0.0569], ["Ga", 0.3336, 0.4994, 0.057], ["Ga", 0.5003, 0.8337, 0.0561], ["Ga", 0.5001, 0.3334, 0.0563], ["Ga", 0.666, 0.6655, 0.0565], ["Ga", 0.8321, 0.9995, 0.0563], ["Ga", 0.6661, 0.1671, 0.0558], ["Ga", 0.8323, 0.4992, 0.0563], ["Ga", 0.9993, 0.8324, 0.0567], ["Ga", 0.9995, 0.3329, 0.0569], ["N", 0.0, 0.5, 0.0706], ["N", 0.1667, 0.8333, 0.0706], ["N", 0.0, 0.0, 0.0706], ["N", 0.1667, 0.3333, 0.0706], ["N", 0.3333, 0.6667, 0.0706], ["N", 0.3333, 0.1667, 0.0706], ["N", 0.5, 0.5, 0.0706], ["N", 0.6667, 0.8333, 0.0706], ["N", 0.5, 0.0, 0.0706], ["N", 0.6667, 0.3333, 0.0706], ["N", 0.8333, 0.6667, 0.0706], ["N", 0.8333, 0.1667, 0.0706], ["Ga", 0.0, 0.5, 0.1133], ["Ga", 0.1667, 0.8333, 0.1133], ["Ga", 0.0, 0.0, 0.1133], ["Ga", 0.1667, 0.3333, 0.1133], ["Ga", 0.3333, 0.6667, 0.1133], ["Ga", 0.3333, 0.1667, 0.1133], ["Ga", 0.5, 0.5, 0.1133], ["Ga", 0.6667, 0.8333, 0.1133], ["Ga", 0.5, 0.0, 0.1133], ["Ga", 0.6667, 0.3333, 0.1133], ["Ga", 0.8333, 0.6667, 0.1133], ["Ga", 0.8333, 0.1667, 0.1133], ["N", 0.1667, 0.6667, 0.1273], ["N", 0.3333, 1.0, 0.1273], ["N", 0.1667, 0.1667, 0.1273], ["N", 0.3333, 0.5, 0.1273], ["N", 0.5, 0.8333, 0.1273], ["N", 0.5, 0.3333, 0.1273], ["N", 0.6667, 0.6667, 0.1273], ["N", 0.8333, 1.0, 0.1273], ["N", 0.6667, 0.1667, 0.1273], ["N", 0.8333, 0.5, 0.1273], ["N", 0.0, 0.8333, 0.1273], ["N", 1.0, 0.3333, 0.1273], ["Ga", 0.1667, 0.6667, 0.17], ["Ga", 0.3333, 1.0, 0.17], ["Ga", 0.1667, 0.1667, 0.17], ["Ga", 0.3333, 0.5, 0.17], ["Ga", 0.5, 0.8333, 0.17], ["Ga", 0.5, 0.3333, 0.17], ["Ga", 0.6667, 0.6667, 0.17], ["Ga", 0.8333, 1.0, 0.17], ["Ga", 0.6667, 0.1667, 0.17], ["Ga", 0.8333, 0.5, 0.17], ["Ga", 0.0, 0.8333, 0.17], ["Ga", 1.0, 0.3333, 0.17], ["N", 0.0, 0.5, 0.184], ["N", 0.1667, 0.8333, 0.184], ["N", 0.0, 0.0, 0.184], ["N", 0.1667, 0.3333, 0.184], ["N", 0.3333, 0.6667, 0.184], ["N", 0.3333, 0.1667, 0.184], ["N", 0.5, 0.5, 0.184], ["N", 0.6667, 0.8333, 0.184], ["N", 0.5, 0.0, 0.184], ["N", 0.6667, 0.3333, 0.184], ["N", 0.8333, 0.6667, 0.184], ["N", 0.8333, 0.1667, 0.184], ["Ga", 0.0, 0.5, 0.2267], ["Ga", 0.1667, 0.8333, 0.2267], ["Ga", 0.0, 0.0, 0.2267], ["Ga", 0.1667, 0.3333, 0.2267], ["Ga", 0.3333, 0.6667, 0.2267], ["Ga", 0.3333, 0.1667, 0.2267], ["Ga", 0.5, 0.5, 0.2267], ["Ga", 0.6667, 0.8333, 0.2267], ["Ga", 0.5, 0.0, 0.2267], ["Ga", 0.6667, 0.3333, 0.2267], ["Ga", 0.8333, 0.6667, 0.2267], ["Ga", 0.8333, 0.1667, 0.2267], ["N", 0.1667, 0.6667, 0.2406], ["N", 0.3333, 1.0, 0.2406], ["N", 0.1667, 0.1667, 0.2406], ["N", 0.3333, 0.5, 0.2406], ["N", 0.5, 0.8333, 0.2406], ["N", 0.5, 0.3333, 0.2406], ["N", 0.6667, 0.6667, 0.2406], ["N", 0.8333, 1.0, 0.2406], ["N", 0.6667, 0.1667, 0.2406], ["N", 0.8333, 0.5, 0.2406], ["N", 0.0, 0.8333, 0.2406], ["N", 1.0, 0.3333, 0.2406], ["H", 0.3333, 1.0, 0.2629], ["H", 0.1667, 0.1667, 0.2629], ["H", 0.3333, 0.5, 0.2629], ["H", 0.5, 0.8333, 0.2629], ["H", 0.6667, 0.6667, 0.2629], ["H", 0.6667, 0.1667, 0.2629], ["H", 0.8333, 0.5, 0.2629], ["H", 0.0, 0.8333, 0.2629], ["H", 1.0, 0.3333, 0.2629], ["Er", 0.0392, 0.7652, 0.8211], ["O", 0.3382, 0.6482, 0.6524], ["O", 0.2738, 0.2151, 0.7665], ["O", 0.1482, 0.0424, 0.7089], ["O", 0.4168, 0.4655, 0.8149], ["Er", 0.6572, 0.7098, 0.7385], ["Er", 0.6498, 0.5414, 0.9321], ["O", 0.0434, 0.6688, 0.9083], ["O", 0.2913, 0.6875, 0.9089], ["O", 0.623, 0.4891, 0.8486], ["O", 0.2285, 0.7753, 0.8489], ["O", 0.5122, 0.1869, 0.7019], ["Nb", 0.7558, 0.795, 0.8635], ["O", 0.8352, 0.7467, 0.832], ["O", 0.2053, 0.8337, 0.6522], ["O", 0.2156, 0.9229, 0.7808], ["Nb", 0.1672, 0.1566, 0.6777], ["O", 0.0296, 0.2414, 0.8389], ["O", 0.3909, 0.0451, 0.889], ["O", 0.4988, 0.6628, 0.7001], ["O", 0.2354, 0.2831, 0.9095], ["O", 0.8025, 0.8056, 0.7005], ["O", 0.511, 0.0283, 0.6493], ["O", 0.9872, 0.4845, 0.9594], ["O", 0.702, 0.1581, 0.9098], ["Er", 0.0407, 0.7108, 0.6819], ["O", 0.287, 0.525, 0.86], ["O", 0.1546, 0.9664, 0.8475], ["O", 0.3246, 0.1532, 0.9579], ["O", 0.046, 0.6352, 0.781], ["O", 0.5776, 0.7165, 0.8426], ["Er", 0.9821, 0.8138, 0.93], ["Nb", 0.3362, 0.984, 0.8524], ["Er", 0.8054, 0.0038, 0.686], ["O", 0.341, 0.6605, 0.7816], ["Er", 0.4346, 0.7539, 0.8729], ["O", 0.8068, 0.012, 0.7383], ["Nb", 0.4206, 0.4596, 0.8571], ["O", 0.0974, 0.4471, 0.9162], ["O", 0.9589, 0.5474, 0.7185], ["Er", 0.1061, 0.1336, 0.8709], ["O", 0.1787, 0.3499, 0.6543], ["Er", 0.2631, 0.774, 0.7565], ["O", 0.6468, 0.8887, 0.8896], ["O", 0.7854, 0.2555, 0.7048], ["Er", 0.2939, 0.4481, 0.7775], ["O", 0.8299, 0.6644, 0.9597], ["O", 0.4924, 0.5548, 0.8961], ["Er", 0.7315, 0.0969, 0.8626], ["Er", 0.992, 0.3667, 0.6848], ["Er", 0.6411, 0.589, 0.8032], ["O", 0.6575, 0.8004, 0.9598], ["Er", 0.3196, 0.4946, 0.9296], ["O", 0.5006, 0.9436, 0.8448], ["Nb", 0.1703, 0.155, 0.9406], ["O", 0.5126, 0.2028, 0.7605], ["O", 0.6494, 0.5352, 0.7045], ["O", 0.6717, 0.3287, 0.6509], ["O", 0.0091, 0.5287, 0.6547], ["O", 0.6428, 0.3478, 0.9585], ["Er", 0.4852, 0.3431, 0.727], ["O", 0.3271, 0.2733, 0.8592], ["Er", 0.3935, 0.8439, 0.6781], ["Nb", 0.9088, 0.2887, 0.9229], ["Er", 0.034, 0.096, 0.7437], ["O", 0.4086, 0.1266, 0.8213], ["Nb", 0.7425, 0.4181, 0.8643], ["O", 0.2877, 0.6305, 0.9626], ["O", 0.2973, 0.1589, 0.6514], ["O", 0.0521, 0.2749, 0.7736], ["O", 0.8226, 0.1753, 0.6541], ["O", 0.6761, 0.2538, 0.8463], ["Nb", 0.3393, 0.5132, 0.6814], ["O", 0.0225, 0.1881, 0.7007], ["O", 0.5205, 0.0085, 0.9572], ["O", 0.8391, 0.176, 0.9588], ["O", 0.8717, 0.9842, 0.8577], ["O", 0.2341, 0.7875, 0.7104], ["O", 0.6001, 0.9919, 0.6988], ["O", 0.9892, 0.0178, 0.7925], ["O", 0.1082, 0.0167, 0.9095], ["Nb", 0.3524, 0.1131, 0.7823], ["O", 0.1451, 0.7949, 0.9599], ["Nb", 0.6842, 0.6585, 0.6728], ["O", 0.3247, 0.3396, 0.6982], ["Er", 0.0941, 0.5534, 0.873], ["O", 0.0091, 0.998, 0.9607], ["O", 0.1601, 0.3046, 0.9613], ["Nb", 0.6354, 0.1821, 0.6761], ["O", 0.8, 0.7305, 0.8979], ["O", 0.7718, 0.5887, 0.7646], ["O", 0.6791, 0.8217, 0.6528], ["O", 0.492, 0.5042, 0.7569], ["O", 0.8376, 0.6675, 0.6524], ["Er", 0.6702, 0.112, 0.7435], ["Er", 0.6784, 0.9684, 0.9357], ["O", 0.811, 0.3335, 0.765], ["Nb", 0.8926, 0.5176, 0.7566], ["O", 0.9456, 0.1625, 0.906], ["Er", 0.5257, 0.1764, 0.9288], ["O", 0.4831, 0.9411, 0.7656], ["O", 0.7522, 0.0697, 0.8099], ["O", 0.9221, 0.5615, 0.8464], ["O", 0.2052, 0.5045, 0.7056], ["O", 0.662, 0.7707, 0.7828], ["O", 0.885, 0.3734, 0.8855], ["Er", 0.5413, 0.8516, 0.8008], ["O", 0.0048, 0.0311, 0.6538], ["Nb", 0.1423, 0.6409, 0.9396], ["Nb", 0.9471, 0.149, 0.8045], ["O", 0.4708, 0.487, 0.9594], ["O", 0.6469, 0.3856, 0.9005], ["O", 0.5108, 0.525, 0.652]]}, "structure_after_r2scan": {"lattice_angstrom": [[9.567, 5.524, 0.0], [-9.567, 5.524, 0.0], [0.0, 0.0, 45.833]], "sites_fractional": [["Ga", 0.003, 0.507, 0.6136], ["Ga", 0.1767, 0.8383, 0.6137], ["Ga", 0.0017, 0.0048, 0.6141], ["Ga", 0.1678, 0.3363, 0.6126], ["Ga", 0.333, 0.6662, 0.6117], ["Ga", 0.332, 0.1684, 0.6124], ["Ga", 0.5014, 0.5037, 0.6118], ["Ga", 0.6688, 0.8357, 0.6132], ["Ga", 0.5026, 0.007, 0.6103], ["Ga", 0.6691, 0.3368, 0.6109], ["Ga", 0.8382, 0.6703, 0.6119], ["Ga", 0.8322, 0.168, 0.613], ["N", 0.1689, 0.669, 0.598], ["N", 0.3352, 0.0051, 0.5976], ["N", 0.1656, 0.1694, 0.5982], ["N", 0.3347, 0.5011, 0.5979], ["N", 0.5017, 0.8357, 0.599], ["N", 0.5, 0.336, 0.5988], ["N", 0.6707, 0.6698, 0.5984], ["N", 0.8346, 0.0021, 0.599], ["N", 0.6702, 0.171, 0.597], ["N", 0.8365, 0.5045, 0.5983], ["N", 0.006, 0.8385, 0.6002], ["N", 0.0003, 0.3372, 0.5996], ["Ga", 0.1667, 0.6669, 0.5558], ["Ga", 0.333, 0.0005, 0.5554], ["Ga", 0.1661, 0.1669, 0.5559], ["Ga", 0.3331, 0.4998, 0.5555], ["Ga", 0.5004, 0.8334, 0.5559], ["Ga", 0.4995, 0.3334, 0.5558], ["Ga", 0.6674, 0.6673, 0.5557], ["Ga", 0.8338, 0.0005, 0.5562], ["Ga", 0.6676, 0.1672, 0.5551], ["Ga", 0.8344, 0.5008, 0.5556], ["Ga", 0.0015, 0.8348, 0.5565], ["Ga", 1.0, 0.3341, 0.5564], ["N", 0.0, 0.5, 0.5415], ["N", 0.1667, 0.8333, 0.5415], ["N", 0.0, 0.0, 0.5415], ["N", 0.1667, 0.3333, 0.5415], ["N", 0.3333, 0.6667, 0.5415], ["N", 0.3333, 0.1667, 0.5415], ["N", 0.5, 0.5, 0.5415], ["N", 0.6667, 0.8333, 0.5415], ["N", 0.5, 0.0, 0.5415], ["N", 0.6667, 0.3333, 0.5415], ["N", 0.8333, 0.6667, 0.5415], ["N", 0.8333, 0.1667, 0.5415], ["Ga", 0.0, 0.5, 0.4988], ["Ga", 0.1667, 0.8333, 0.4988], ["Ga", 0.0, 0.0, 0.4988], ["Ga", 0.1667, 0.3333, 0.4988], ["Ga", 0.3333, 0.6667, 0.4988], ["Ga", 0.3333, 0.1667, 0.4988], ["Ga", 0.5, 0.5, 0.4988], ["Ga", 0.6667, 0.8333, 0.4988], ["Ga", 0.5, 0.0, 0.4988], ["Ga", 0.6667, 0.3333, 0.4988], ["Ga", 0.8333, 0.6667, 0.4988], ["Ga", 0.8333, 0.1667, 0.4988], ["N", 0.1667, 0.6667, 0.4849], ["N", 0.3333, 1.0, 0.4849], ["N", 0.1667, 0.1667, 0.4849], ["N", 0.3333, 0.5, 0.4849], ["N", 0.5, 0.8333, 0.4849], ["N", 0.5, 0.3333, 0.4849], ["N", 0.6667, 0.6667, 0.4849], ["N", 0.8333, 1.0, 0.4849], ["N", 0.6667, 0.1667, 0.4849], ["N", 0.8333, 0.5, 0.4849], ["N", 0.0, 0.8333, 0.4849], ["N", 1.0, 0.3333, 0.4849], ["Ga", 0.1667, 0.6667, 0.4422], ["Ga", 0.3333, 1.0, 0.4422], ["Ga", 0.1667, 0.1667, 0.4422], ["Ga", 0.3333, 0.5, 0.4422], ["Ga", 0.5, 0.8333, 0.4422], ["Ga", 0.5, 0.3333, 0.4422], ["Ga", 0.6667, 0.6667, 0.4422], ["Ga", 0.8333, 1.0, 0.4422], ["Ga", 0.6667, 0.1667, 0.4422], ["Ga", 0.8333, 0.5, 0.4422], ["Ga", 0.0, 0.8333, 0.4422], ["Ga", 1.0, 0.3333, 0.4422], ["N", 0.0, 0.5, 0.4282], ["N", 0.1667, 0.8333, 0.4282], ["N", 0.0, 0.0, 0.4282], ["N", 0.1667, 0.3333, 0.4282], ["N", 0.3333, 0.6667, 0.4282], ["N", 0.3333, 0.1667, 0.4282], ["N", 0.5, 0.5, 0.4282], ["N", 0.6667, 0.8333, 0.4282], ["N", 0.5, 0.0, 0.4282], ["N", 0.6667, 0.3333, 0.4282], ["N", 0.8333, 0.6667, 0.4282], ["N", 0.8333, 0.1667, 0.4282], ["Ga", 0.0, 0.5, 0.3855], ["Ga", 0.1667, 0.8333, 0.3855], ["Ga", 0.0, 0.0, 0.3855], ["Ga", 0.1667, 0.3333, 0.3855], ["Ga", 0.3333, 0.6667, 0.3855], ["Ga", 0.3333, 0.1667, 0.3855], ["Ga", 0.5, 0.5, 0.3855], ["Ga", 0.6667, 0.8333, 0.3855], ["Ga", 0.5, 0.0, 0.3855], ["Ga", 0.6667, 0.3333, 0.3855], ["Ga", 0.8333, 0.6667, 0.3855], ["Ga", 0.8333, 0.1667, 0.3855], ["N", 0.1667, 0.6667, 0.3715], ["N", 0.3333, 1.0, 0.3715], ["N", 0.1667, 0.1667, 0.3715], ["N", 0.3333, 0.5, 0.3715], ["N", 0.5, 0.8333, 0.3715], ["N", 0.5, 0.3333, 0.3715], ["N", 0.6667, 0.6667, 0.3715], ["N", 0.8333, 1.0, 0.3715], ["N", 0.6667, 0.1667, 0.3715], ["N", 0.8333, 0.5, 0.3715], ["N", 0.0, 0.8333, 0.3715], ["N", 1.0, 0.3333, 0.3715], ["H", 0.3333, 1.0, 0.3493], ["H", 0.1667, 0.1667, 0.3493], ["H", 0.3333, 0.5, 0.3493], ["H", 0.5, 0.8333, 0.3493], ["H", 0.6667, 0.6667, 0.3493], ["H", 0.6667, 0.1667, 0.3493], ["H", 0.8333, 0.5, 0.3493], ["H", 0.0, 0.8333, 0.3493], ["H", 1.0, 0.3333, 0.3493], ["Ga", 0.9952, 0.4952, 0.0001], ["Ga", 0.1637, 0.829, 0.001], ["Ga", 0.9974, 0.9972, 0.0012], ["Ga", 0.1655, 0.3301, 0.0012], ["Ga", 0.3304, 0.6629, 0.0018], ["Ga", 0.3345, 0.1644, 0.0002], ["Ga", 0.4952, 0.4972, 0.999], ["Ga", 0.6648, 0.8256, 0.9989], ["Ga", 0.502, 0.999, 0.9973], ["Ga", 0.6642, 0.3355, 0.9976], ["Ga", 0.8308, 0.6637, 0.9995], ["Ga", 0.8329, 0.1677, 0.9996], ["N", 0.162, 0.6623, 0.0146], ["N", 0.3337, 0.9967, 0.0126], ["N", 0.1674, 0.1635, 0.0143], ["N", 0.3308, 0.4967, 0.0146], ["N", 0.4989, 0.8321, 0.0131], ["N", 0.497, 0.3315, 0.0136], ["N", 0.6636, 0.6607, 0.0141], ["N", 0.8309, 0.9992, 0.0134], ["N", 0.6656, 0.1681, 0.0127], ["N", 0.8312, 0.4974, 0.0136], ["N", 0.998, 0.8306, 0.0142], ["N", 0.9994, 0.3314, 0.0139], ["Ga", 0.1657, 0.6657, 0.0569], ["Ga", 0.3342, 0.9998, 0.0561], ["Ga", 0.1672, 0.1663, 0.0568], ["Ga", 0.3336, 0.4995, 0.0569], ["Ga", 0.5005, 0.8341, 0.056], ["Ga", 0.5001, 0.3337, 0.0561], ["Ga", 0.6662, 0.6658, 0.0563], ["Ga", 0.8326, 0.9999, 0.0562], ["Ga", 0.6663, 0.1673, 0.0557], ["Ga", 0.8326, 0.4995, 0.0562], ["Ga", 0.9993, 0.8325, 0.0567], ["Ga", 0.9998, 0.3331, 0.0566], ["N", 0.0, 0.5, 0.0706], ["N", 0.1667, 0.8333, 0.0706], ["N", 0.0, 0.0, 0.0706], ["N", 0.1667, 0.3333, 0.0706], ["N", 0.3333, 0.6667, 0.0706], ["N", 0.3333, 0.1667, 0.0706], ["N", 0.5, 0.5, 0.0706], ["N", 0.6667, 0.8333, 0.0706], ["N", 0.5, 0.0, 0.0706], ["N", 0.6667, 0.3333, 0.0706], ["N", 0.8333, 0.6667, 0.0706], ["N", 0.8333, 0.1667, 0.0706], ["Ga", 0.0, 0.5, 0.1133], ["Ga", 0.1667, 0.8333, 0.1133], ["Ga", 0.0, 0.0, 0.1133], ["Ga", 0.1667, 0.3333, 0.1133], ["Ga", 0.3333, 0.6667, 0.1133], ["Ga", 0.3333, 0.1667, 0.1133], ["Ga", 0.5, 0.5, 0.1133], ["Ga", 0.6667, 0.8333, 0.1133], ["Ga", 0.5, 0.0, 0.1133], ["Ga", 0.6667, 0.3333, 0.1133], ["Ga", 0.8333, 0.6667, 0.1133], ["Ga", 0.8333, 0.1667, 0.1133], ["N", 0.1667, 0.6667, 0.1273], ["N", 0.3333, 1.0, 0.1273], ["N", 0.1667, 0.1667, 0.1273], ["N", 0.3333, 0.5, 0.1273], ["N", 0.5, 0.8333, 0.1273], ["N", 0.5, 0.3333, 0.1273], ["N", 0.6667, 0.6667, 0.1273], ["N", 0.8333, 1.0, 0.1273], ["N", 0.6667, 0.1667, 0.1273], ["N", 0.8333, 0.5, 0.1273], ["N", 0.0, 0.8333, 0.1273], ["N", 1.0, 0.3333, 0.1273], ["Ga", 0.1667, 0.6667, 0.17], ["Ga", 0.3333, 1.0, 0.17], ["Ga", 0.1667, 0.1667, 0.17], ["Ga", 0.3333, 0.5, 0.17], ["Ga", 0.5, 0.8333, 0.17], ["Ga", 0.5, 0.3333, 0.17], ["Ga", 0.6667, 0.6667, 0.17], ["Ga", 0.8333, 1.0, 0.17], ["Ga", 0.6667, 0.1667, 0.17], ["Ga", 0.8333, 0.5, 0.17], ["Ga", 0.0, 0.8333, 0.17], ["Ga", 1.0, 0.3333, 0.17], ["N", 0.0, 0.5, 0.184], ["N", 0.1667, 0.8333, 0.184], ["N", 0.0, 0.0, 0.184], ["N", 0.1667, 0.3333, 0.184], ["N", 0.3333, 0.6667, 0.184], ["N", 0.3333, 0.1667, 0.184], ["N", 0.5, 0.5, 0.184], ["N", 0.6667, 0.8333, 0.184], ["N", 0.5, 0.0, 0.184], ["N", 0.6667, 0.3333, 0.184], ["N", 0.8333, 0.6667, 0.184], ["N", 0.8333, 0.1667, 0.184], ["Ga", 0.0, 0.5, 0.2267], ["Ga", 0.1667, 0.8333, 0.2267], ["Ga", 0.0, 0.0, 0.2267], ["Ga", 0.1667, 0.3333, 0.2267], ["Ga", 0.3333, 0.6667, 0.2267], ["Ga", 0.3333, 0.1667, 0.2267], ["Ga", 0.5, 0.5, 0.2267], ["Ga", 0.6667, 0.8333, 0.2267], ["Ga", 0.5, 0.0, 0.2267], ["Ga", 0.6667, 0.3333, 0.2267], ["Ga", 0.8333, 0.6667, 0.2267], ["Ga", 0.8333, 0.1667, 0.2267], ["N", 0.1667, 0.6667, 0.2406], ["N", 0.3333, 1.0, 0.2406], ["N", 0.1667, 0.1667, 0.2406], ["N", 0.3333, 0.5, 0.2406], ["N", 0.5, 0.8333, 0.2406], ["N", 0.5, 0.3333, 0.2406], ["N", 0.6667, 0.6667, 0.2406], ["N", 0.8333, 1.0, 0.2406], ["N", 0.6667, 0.1667, 0.2406], ["N", 0.8333, 0.5, 0.2406], ["N", 0.0, 0.8333, 0.2406], ["N", 1.0, 0.3333, 0.2406], ["H", 0.3333, 1.0, 0.2629], ["H", 0.1667, 0.1667, 0.2629], ["H", 0.3333, 0.5, 0.2629], ["H", 0.5, 0.8333, 0.2629], ["H", 0.6667, 0.6667, 0.2629], ["H", 0.6667, 0.1667, 0.2629], ["H", 0.8333, 0.5, 0.2629], ["H", 0.0, 0.8333, 0.2629], ["H", 1.0, 0.3333, 0.2629], ["Er", 0.0444, 0.7712, 0.8237], ["O", 0.3351, 0.6531, 0.6521], ["O", 0.2584, 0.2221, 0.7719], ["O", 0.1673, 0.0717, 0.7124], ["O", 0.4344, 0.4876, 0.8139], ["Er", 0.6271, 0.689, 0.7389], ["Er", 0.654, 0.5424, 0.9326], ["O", 0.0589, 0.6868, 0.9086], ["O", 0.2993, 0.6946, 0.9088], ["O", 0.6254, 0.4955, 0.8493], ["O", 0.2273, 0.7815, 0.8504], ["O", 0.5261, 0.196, 0.7042], ["Nb", 0.756, 0.7993, 0.8669], ["O", 0.8427, 0.7589, 0.8346], ["O", 0.2075, 0.8325, 0.6527], ["O", 0.2183, 0.9305, 0.7843], ["Nb", 0.1679, 0.1585, 0.6779], ["O", 0.0065, 0.2377, 0.84], ["O", 0.3928, 0.0577, 0.8901], ["O", 0.4839, 0.6726, 0.7003], ["O", 0.2446, 0.2872, 0.909], ["O", 0.7805, 0.8046, 0.7034], ["O", 0.5092, 0.0272, 0.6501], ["O", 0.993, 0.4857, 0.9587], ["O", 0.7076, 0.1645, 0.9087], ["Er", 0.0442, 0.6987, 0.6813], ["O", 0.2893, 0.5383, 0.8581], ["O", 0.1569, 0.9765, 0.8485], ["O", 0.3315, 0.1572, 0.9575], ["O", 0.0305, 0.6492, 0.782], ["O", 0.585, 0.7269, 0.8435], ["Er", 0.9872, 0.8181, 0.931], ["Nb", 0.3371, 0.9925, 0.8538], ["Er", 0.8007, 0.0058, 0.6883], ["O", 0.3293, 0.6706, 0.7833], ["Er", 0.4364, 0.7587, 0.8725], ["O", 0.8153, 0.0479, 0.7398], ["Nb", 0.4199, 0.4687, 0.856], ["O", 0.1088, 0.4583, 0.9158], ["O", 0.94, 0.5709, 0.7204], ["Er", 0.1014, 0.1403, 0.8714], ["O", 0.1721, 0.3448, 0.6534], ["Er", 0.2592, 0.7861, 0.7575], ["O", 0.6444, 0.8891, 0.8907], ["O", 0.7933, 0.258, 0.7031], ["Er", 0.2902, 0.46, 0.7802], ["O", 0.8328, 0.6664, 0.9596], ["O", 0.4905, 0.5604, 0.8952], ["Er", 0.7268, 0.0911, 0.862], ["Er", 0.9897, 0.3521, 0.6803], ["Er", 0.6585, 0.6196, 0.8069], ["O", 0.6697, 0.8174, 0.9598], ["Er", 0.3242, 0.4972, 0.9291], ["O", 0.5001, 0.948, 0.8461], ["Nb", 0.177, 0.1589, 0.94], ["O", 0.4913, 0.2014, 0.7612], ["O", 0.6314, 0.5315, 0.7049], ["O", 0.6716, 0.3289, 0.6507], ["O", 0.0061, 0.5239, 0.654], ["O", 0.6479, 0.3536, 0.9582], ["Er", 0.4676, 0.3374, 0.7262], ["O", 0.3091, 0.2835, 0.8549], ["Er", 0.3944, 0.8442, 0.6793], ["Nb", 0.9137, 0.302, 0.9237], ["Er", 0.0362, 0.1222, 0.7446], ["O", 0.4157, 0.1364, 0.8238], ["Nb", 0.7462, 0.4279, 0.8658], ["O", 0.2961, 0.6357, 0.9622], ["O", 0.2991, 0.1601, 0.6518], ["O", 0.0536, 0.2964, 0.7744], ["O", 0.8193, 0.1675, 0.6534], ["O", 0.6969, 0.2659, 0.8483], ["Nb", 0.3346, 0.5184, 0.6811], ["O", 0.0181, 0.1853, 0.6997], ["O", 0.5243, 0.016, 0.9569], ["O", 0.8389, 0.1788, 0.9586], ["O", 0.8719, 0.9867, 0.8617], ["O", 0.2333, 0.7849, 0.7109], ["O", 0.6008, 0.9954, 0.6991], ["O", 0.9797, 0.0342, 0.7921], ["O", 0.1008, 0.02, 0.9092], ["Nb", 0.3429, 0.1241, 0.7858], ["O", 0.1481, 0.7978, 0.9603], ["Nb", 0.6836, 0.6636, 0.6738], ["O", 0.3229, 0.3459, 0.6962], ["Er", 0.0984, 0.5666, 0.8741], ["O", 0.0194, 0.0008, 0.961], ["O", 0.1669, 0.3084, 0.9608], ["Nb", 0.6378, 0.1843, 0.6761], ["O", 0.8023, 0.7287, 0.9001], ["O", 0.742, 0.5847, 0.7657], ["O", 0.6829, 0.8274, 0.6535], ["O", 0.4503, 0.4945, 0.7515], ["O", 0.8389, 0.6713, 0.6542], ["Er", 0.6638, 0.123, 0.7421], ["Er", 0.6782, 0.9778, 0.9356], ["O", 0.7976, 0.3415, 0.7636], ["Nb", 0.8762, 0.5285, 0.7578], ["O", 0.9585, 0.1848, 0.9052], ["Er", 0.5334, 0.1841, 0.9283], ["O", 0.4817, 0.9432, 0.7638], ["O", 0.74, 0.0678, 0.8111], ["O", 0.9275, 0.5698, 0.8478], ["O", 0.1878, 0.5, 0.7024], ["O", 0.6428, 0.7694, 0.7816], ["O", 0.8882, 0.4085, 0.892], ["Er", 0.5336, 0.8598, 0.7997], ["O", 0.0057, 0.0263, 0.6547], ["Nb", 0.1523, 0.6472, 0.9392], ["Nb", 0.9357, 0.1629, 0.8036], ["O", 0.4771, 0.4958, 0.9589], ["O", 0.6358, 0.3852, 0.9006], ["O", 0.5106, 0.5336, 0.6523]]}, "definitions": "The barrier for holes is the channel's valence edge less the insulator's, and that for electrons is the insulator's conduction edge less the channel's. By our own rule, the glass's valence edge passes over one filled level for every 20 anions, which in oxides usually puts it 0.2 to 0.7 eV under the highest, and with nitrogen can put it further. Its conduction edge passes over up to as many empty levels that are spread over fewer than ten atoms.", "run_times": ["r²SCAN and HSE06 on the channel's crystal in our DFT code (4 atoms): 11 s on 16 vCPUs (Intel Xeon).", "melt, quench and vibrations of the glass with PET-MAD, 6 runs (99 atoms): 992 to 2,217 s each on 4 vCPUs (AMD EPYC, Intel Xeon).", "r²SCAN relaxation of the glass in our DFT code, 6 runs (99 atoms): 224 to 645 s each on 16 vCPUs (AMD EPYC, Intel Xeon).", "levels of the glass in our DFT code, once with HSE06 and twice with dielectric-dependent PBE0, 6 runs (99 atoms): 274 to 378 s each on 16 vCPUs (AMD EPYC).", "melt and quench of the insulator on the channel with PET-MAD, 10 runs (281 atoms): 888 to 5,914 s each on 16 vCPUs (AMD EPYC, Intel Xeon).", "r²SCAN relaxation of the stack in our DFT code, 10 runs (371 atoms): 535 to 1,474 s each on 16 vCPUs (AMD EPYC, Intel Xeon)."]}